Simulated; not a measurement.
{"formula": "KAl(SO4)2", "space_group": "C2/m", "property": "Bader charges", "method": {"name": "r²SCAN, with Bader's analysis of the density", "program": "our DFT code", "known_error": "In our tests on over 100 crystals, our DFT code's and VASP's mean charges of an element differed by 0.01 e in the median, and by about 0.3 e at most, in perchlorates, where our DFT code's match a calculation with all the electrons."}, "notes": ["Sites are numbered by element in the order of the structure's list, and are given only where an element's atoms differ by 0.05 e or more.", "A Bader charge is not an oxidation state: in a salt it's usually smaller, and in an alloy it also counts how the atoms share the space.", "Our own script averages the atoms' charges, and gives any maximum of the density on a bond between two like atoms of a non-metal or metalloid to those atoms.", "The remaining notes are on the crystal's structure and ground state.", "The gap in r²SCAN is typically 20 to 30% too narrow, by our tests."], "caution": "The crystal's structure or ground state is in some doubt; see the notes after the results.", "values": {"mean_charges_e": {"K": 0.91, "Al": 2.63, "S": 4.14, "O": -1.48}, "charges_of_unlike_sites_e": {"O1": -1.5, "O2": -1.42, "O3": -1.5}, "mean_basin_volumes_Å3": {"K": 19.8, "Al": 3.2, "S": 3.4, "O": 15.3}}, "structure": {"cell": {"a": 7.996, "b": 5.027, "c": 7.814, "beta": 95.15}, "sites": [["K", "2a", 0, 0, 0], ["Al", "2c", 0, 0, 0.5], ["S", "4i", 0.3691, 0, 0.6956], ["O", "4i", 0.2295, 0, 0.5592], ["O", "4i", 0.3163, 0, 0.8678], ["O", "8j", 0.0253, 0.2607, 0.3283]], "relaxed_in": "r²SCAN", "starting_structure": "a calculated one from the Open Quantum Materials Database"}, "ground_state": {"method": "r²SCAN", "program": "our DFT code", "energy_above_hull_meV_per_atom": 0, "magnetic_order": "none"}, "notes_on_the_results": {"notes": ["The basins leave out 3% of the cell, where the density is under 0.001 electrons per bohr³.", "The remaining notes are on the crystal's structure and ground state.", "Learned potentials relaxed some other structures of this formula and put them higher, and DFT didn't calculate them, so one may still be lower."]}, "run_times": {"this_property": ["Our DFT code, r²SCAN single point with Bader charges (12 atoms, 256 k-points): 15 s on 4 vCPUs (AMD EPYC)."]}}